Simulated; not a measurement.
{"formula": "NaLa(SO4)2", "space_group": "P-1", "property": "Seebeck coefficient against doping and temperature", "of": {"carriers": "holes"}, "method": {"name": "Boltzmann equation at a constant relaxation time, on HSE06's bands with spin–orbit coupling, as our own script fitted them to its levels and r²SCAN's", "program": "The DFT code and BoltzTraP2 26.3.1", "known_error": "In our only tests with gaps over 1 eV in r²SCAN, on three oxides and TiCoSb, whose gaps reach 2.2 eV, it fell short of all 14 measured coefficients, typically by a third."}, "notes": ["BoltzTraP2 interpolated the bands from 88 k-points that symmetry leaves distinct, and misses further points near the edges by about 1 meV.", "Each mass is that of one parabolic band with as many holes and the same conductivity or Seebeck coefficient.", "While one sign of carrier conducts, the coefficient depends on how the relaxation time changes with energy, and not on its length. The second set of values has scattering in proportion to the density of states, which in doped crystals missed measurements by more, nearly always falling short, and sometimes had the wrong sign.", "Doping only moves the Fermi level in the static crystal's bands, which is crude at 10²¹ per cm³. Phonon drag and polarons are left out, and whether the crystal can be so doped or so heated isn't calculated.", "The remaining notes are on the crystal's structure and ground state.", "The gap in r²SCAN is typically 20 to 30% too narrow, by our tests."], "caution": "Some of these results are doubtful; see the notes after them.", "structure": {"cell": {"a": 6.449, "b": 6.757, "c": 7.083, "alpha": 87.47, "beta": 88.37, "gamma": 77.68}, "sites": [["Na", "2i", 0.0812, 0.211, 0.1514], ["La", "2i", 0.3787, 0.2719, 0.6769], ["S", "2i", 0.1219, 0.7018, 0.3382], ["S", "2i", 0.3953, 0.8003, 0.8241], ["O", "2i", 0.013, 0.6224, 0.186], ["O", "2i", 0.0389, 0.2374, 0.5106], ["O", "2i", 0.2208, 0.8699, 0.2703], ["O", "2i", 0.2291, 0.9786, 0.8718], ["O", "2i", 0.3037, 0.542, 0.4087], ["O", "2i", 0.2965, 0.6273, 0.7967], ["O", "2i", 0.4398, 0.2515, 0.0313], ["O", "2i", 0.5019, 0.1365, 0.3548]], "relaxed_in": "r²SCAN", "starting_structure": "a calculated one from the Materials Project"}, "values": {"net_doping_per_cm3": [1e+18, 1e+19, 1e+20, 1e+21], "seebeck_coefficient_microvolt_per_K": {"300 K": [723, 525, 326, 129], "600 K": [769, 571, 372, 172], "900 K": [798, 600, 401, 201]}, "seebeck_coefficient_with_scattering_by_density_of_states_microvolt_per_K": {"300 K": [699, 501, 305, 123], "600 K": [756, 558, 359, 159], "900 K": [783, 584, 386, 185]}, "seebeck_coefficient_by_axis_microvolt_per_K": {"best conducting": {"300 K": [732, 533, 335, 135], "600 K": [765, 567, 368, 163], "900 K": [786, 588, 389, 186]}, "second": {"300 K": [682, 484, 285, 81], "600 K": [753, 554, 356, 167], "900 K": [809, 611, 413, 223]}, "third": {"300 K": [814, 616, 425, 278], "600 K": [894, 695, 496, 289], "900 K": [891, 693, 494, 288]}}, "conductivity_over_relaxation_time_1e18_per_ohm_m_s": {"300 K": [0.0048, 0.048, 0.48, 4.2], "600 K": [0.0034, 0.033, 0.33, 3.0], "900 K": [0.0024, 0.024, 0.24, 2.2]}, "conductivity_over_relaxation_time_by_axis_1e18_per_ohm_m_s": {"best conducting": {"300 K": [0.011, 0.11, 1.1, 10], "600 K": [0.008, 0.08, 0.79, 7.1], "900 K": [0.0055, 0.055, 0.54, 4.9]}, "second": {"300 K": [0.003, 0.03, 0.29, 1.9], "600 K": [0.0016, 0.016, 0.15, 1.3], "900 K": [0.0011, 0.011, 0.11, 1.0]}, "third": {"300 K": [0.00025, 0.0025, 0.025, 0.27], "600 K": [0.00048, 0.0048, 0.049, 0.55], "900 K": [0.00057, 0.0057, 0.058, 0.6]}}, "fermi_level_below_the_valence_band_top_eV": {"300 K": [-0.16, -0.1, -0.04, 0.03], "600 K": [-0.38, -0.26, -0.14, -0.01], "900 K": [-0.61, -0.43, -0.25, -0.06]}, "conductivity_mass_in_electron_masses": {"300 K": [5.8, 5.8, 5.9, 6.8], "600 K": [8.4, 8.4, 8.5, 9.5], "900 K": [12, 12, 12, 13]}, "seebeck_mass_in_electron_masses": {"300 K": [5.9, 5.9, 5.8, 5.0], "600 K": [4.2, 4.2, 4.2, 3.7], "900 K": [3.5, 3.5, 3.5, 3.2]}, "highest_power_factor_over_relaxation_time_1e10_W_per_m_K2_s": {"300 K": 8.0, "600 K": 8.9, "900 K": 8.7}, "doping_at_that_power_factor_per_cm3": {"300 K": 5e+20, "600 K": 8e+20, "900 K": 1e+21}, "seebeck_coefficient_at_that_power_factor_microvolt_per_K": {"300 K": 185, "600 K": 195, "900 K": 201}, "gap_of_these_bands_eV": 7.51}, "ground_state": {"method": "r²SCAN", "program": "dft", "energy_above_hull_meV_per_atom": 0, "magnetic_order": "none"}, "notes_on_the_results": {"notes": ["The holes are so heavy that they may hop rather than move in bands, which the calculation assumes.", "The bands are r²SCAN's, corrected by a fit to HSE06's own levels at 49 k-points. Near the edges the fit misses a point that is left out of it by about 7 meV, on average.", "The bands have a gap of 7.51 eV, against a gap of 5.08 eV in r²SCAN with spin–orbit coupling. HSE06 places f bands only roughly, so these results would be unreliable if the narrow f bands of La lay near a band edge, which this calculation doesn't tell.", "Within 0.3 eV of their top, the valence bands have maxima at the zone-boundary point k = (0.5, 0, 0.5) (one valley), at the zone-boundary point k = (0.5, 0.5, 0) (one valley, 0.10 eV lower), at the zone-boundary point k = (0.5, 0, 0) (one valley, 0.14 eV lower) and at the zone-boundary point k = (0, 0, 0.5) (one valley, 0.29 eV lower). Here k is in the reciprocal axes of the conventional cell. Near the conduction band's bottom the fit misses one of HSE06's own levels by 35 meV. Valleys with a barrier of under 15 meV between them count as one.", "The values without an axis are for grains of all orientations side by side. In so low a symmetry the axes are the conductivity's principal ones, which are found anew at each doping and temperature. It can conduct under 5% as well along the third as it does at best, so the coefficient there is of little use.", "The highest power factor is sought among the dopings of 10¹⁷ to 10²¹ per cm³ that give the coefficient the carriers' own sign, and leave the Fermi level within 0.5 eV of the gap. At 900 K it is still rising at one of those limits.", "The remaining notes are on the crystal's structure and ground state.", "Learned potentials relaxed some other structures of this formula and put them higher, and DFT didn't calculate them, so one may still be lower."]}, "run_times": {"this_property": ["r²SCAN+SOC single point with band energies, 4 runs (24 atoms, 36 k-points): from 21 s (bands at 7 k-points) to 53 s (bands at 74 k-points) on 16 vCPUs, summing to 2.2 min.", "Gaussian-process model of a hybrid's correction to the bands, 4 runs: 1 to 3 s each on 4 vCPUs (AMD EPYC), summing to 8 s.", "HSE06+SOC single point with band energies, 3 runs (24 atoms, 12 k-points, light settings): from 99 s (bands at 12 k-points) to 2.1 min (bands at 18 k-points) on 16 vCPUs (AMD EPYC), summing to 5.5 min.", "BoltzTraP2, band interpolation and Boltzmann transport (24 atoms, 26 bands, 88 irreducible k-points): 7 s on 4 vCPUs (AMD EPYC).", "BoltzTraP2, band interpolation and search for valleys (24 atoms, 26 bands, 88 irreducible k-points): 3 s on 4 vCPUs (AMD EPYC).", "Together these used 2.1 vCPU-hours."]}}